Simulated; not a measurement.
{"formula": "ZrBe13", "space_group": "Fm-3c", "property": "relaxed structure and formation energy", "method": {"name": "r²SCAN", "program": "dft", "known_error": "On alloys and other crystals with few anions or none in our tests, it missed measured formation enthalpies by 0.05 eV per atom and volumes by 1.5% on average. Its competing phases and elements may have used one too. Put on one zero, their energies agreed within 0.13 meV per atom in nine of ten, but about one magnetic run in fifty ended in another state."}, "notes": ["A learned potential took the relaxation's first steps, and DFT finished it. No distortion of lower symmetry was looked for, except any that an order of spins or orbitals brings, so the crystal may be unstable against one.", "The hull is built from a list of measured and predicted phases of these elements, in the same method. Most of those were relaxed by a learned potential and then loosely by DFT, which in a few left the potential's cell as it was.", "In our tests the cohesive energies of 22 transition metals missed by 0.4 eV per atom on average, and a compound carries its elements' errors in proportion.", "The states at the Fermi level are averaged over about 0.1 eV.", "A label such as Be1 counts that element's sites, in the structure's order.", "The formation energy is relative to ω-Zr (lower in r²SCAN than its usual form) and hcp Be.", "Our list of phases has no other structure of this formula, so none was compared."], "structure": {"cell": {"a": 9.993}, "sites": [["Zr", "8a", 0.25, 0.25, 0.25], ["Be", "8b", 0, 0, 0], ["Be", "96i", 0, 0.1155, 0.1774]], "relaxed_in": "r²SCAN", "before_relaxation": {"source": "a calculated one from the Materials Project", "space_group": "Fm-3c", "cell": {"a": 10.006}, "sites": [["Zr", "8a", 0.25, 0.25, 0.25], ["Be", "8b", 0, 0, 0], ["Be", "96i", 0, 0.1159, 0.1777]]}}, "values": {"formation_energy_eV_per_atom": -0.211, "energy_above_hull_meV_per_atom": 0, "cohesive_energy_eV_per_atom": 4.15, "band_gap_eV": 0.0, "states_at_fermi_level_per_eV_per_atom": 0.19, "unenhanced_sommerfeld_coefficient_mJ_per_K2_per_mol_of_atoms": 0.44, "density_g_per_cm3": 2.77, "volume_Å3_per_atom": 8.91, "magnetic_order": "none", "dimensions_of_bonding": 3, "is_polar": false, "nearest_neighbours_Å": {"Be–Be": 2.12, "Zr–Be": 2.93}, "neighbours": {"Zr": "24 Be at 2.93 Å", "Be1": "12 Be at 2.12 Å [icosahedron]", "Be2": "10 Be at 2.12 to 2.31 Å and 2 Zr at 2.93 Å"}, "lowest_mixture_of_other_formulas": [{"formula": "ZrBe11", "space_group": "I4_1/amd", "share_of_atoms": 0.857, "formation_energy_eV_per_atom": -0.21, "structure_is_from": "Alexandria"}, {"formula": "Be", "share_of_atoms": 0.143}], "energy_above_that_mixture_meV_per_atom": -31}, "measured": ["Measured: band gap 0 eV (a metal, no gap).", "Measured: density 2.73 g/cm³ (298 K).", "Measured: density 2.7 g/cm³ (ceramic, 298 K).", "Measured: density 2.72 g/cm³ (cubic, theoretical density)."], "notes_on_the_results": {"notes": ["The relaxed crystal is itself among the listed phases, one from the Materials Project, and the Materials Project or the COD lists a sample in its space group.", "No lower state came from starting with parallel or opposed spins."]}, "run_times": {"relaxation_and_ground_state": ["r²SCAN single point, 7 runs (28 atoms): from 5 s (5×5×5 k-mesh, light settings) to 13 s (5×5×5 k-mesh, spin-polarised, light settings) on 4 vCPUs (AMD EPYC), summing to 58 s.", "r²SCAN single point, 2 runs (56 atoms, 64 k-points, spin-polarised, light settings): 9 to 10 s each on 16 vCPUs (AMD EPYC).", "r²SCAN relaxation (28 atoms, 6×6×6 k-mesh, 5 steps): 8 s on 16 vCPUs (AMD EPYC).", "r²SCAN single point with band energies (28 atoms, 6×6×6 k-mesh, bands at 45 k-points): 5 s on 16 vCPUs (AMD EPYC).", "Together these used 12 vCPU-minutes."]}}